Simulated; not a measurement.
{"formula": "LaPt4Al6", "space_group": "P-6m2", "property": "relaxed structure and formation energy", "method": {"name": "r²SCAN", "program": "our DFT code", "known_error": "On alloys and other crystals with few anions or none in our tests, it missed measured formation enthalpies by 0.05 eV per atom and volumes by 1.5% on average. Its competing phases and elements may have used any of our builds. Put on one zero, their energies agreed within 0.13 meV per atom in nine of ten, but about one magnetic run in fifty ended in another state."}, "notes": ["A learned potential took the relaxation's first steps, and DFT finished it. No distortion of lower symmetry was looked for, except any that an order of spins or orbitals brings, so the crystal may be unstable against one.", "The values with spin–orbit coupling rest on a further run, with no atom moved. All the others leave it out. In our tests on six compounds, our DFT code and VASP differed by 0.01 eV per atom on average in the coupling's effect on the formation energy.", "The hull is built from a list of measured and predicted phases of these elements, in the same method. Most of those were relaxed by a learned potential and then loosely by DFT, which in a few left the potential's cell as it was.", "In our tests the cohesive energies of 22 transition metals missed by 0.4 eV per atom on average, and a compound carries its elements' errors in proportion.", "The states at the Fermi level are averaged over about 0.1 eV.", "A label such as Pt1 counts that element's sites, in the structure's order.", "The formation energy is relative to double hcp La, fcc Pt and fcc Al.", "Our list of phases has no other structure of this formula, so none was compared."], "structure": {"cell": {"a": 7.289, "c": 4.072}, "sites": [["La", "1a", 0, 0, 0], ["Pt", "1c", "1/3", "2/3", 0], ["Pt", "3k", 0.7983, 0.2017, 0.5], ["Al", "3j", 0.5334, 0.4666, 0], ["Al", "3k", 0.2022, 0.7978, 0.5]], "relaxed_in": "r²SCAN", "before_relaxation": {"source": "a guess, made by putting other elements into another crystal's structure, and relaxing or resizing it with learned potentials", "space_group": "P-6m2", "cell": {"a": 7.317, "c": 4.06}, "sites": [["La", "1a", 0, 0, 0], ["Pt", "1c", "1/3", "2/3", 0], ["Pt", "3k", 0.7983, 0.2017, 0.5], ["Al", "3j", 0.5333, 0.4667, 0], ["Al", "3k", 0.2012, 0.7988, 0.5]]}}, "values": {"formation_energy_eV_per_atom": -1.108, "energy_above_hull_meV_per_atom": 12, "cohesive_energy_eV_per_atom": 5.49, "band_gap_eV": 0.0, "states_at_fermi_level_per_eV_per_atom": 0.38, "unenhanced_sommerfeld_coefficient_mJ_per_K2_per_mol_of_atoms": 0.9, "density_g_per_cm3": 9.58, "volume_Å3_per_atom": 17.04, "magnetic_order": "none", "formation_energy_with_spin_orbit_eV_per_atom": -1.097, "band_gap_with_spin_orbit_eV": 0.0, "states_at_fermi_level_with_spin_orbit_per_eV_per_atom": 0.38, "dimensions_of_bonding": 3, "is_polar": false, "nearest_neighbours_Å": {"Pt–Al": 2.53, "La–Pt": 3.26}, "neighbours": {"La": "6 Pt at 3.26 Å and 12 Al (6 at 3.27 and 6 at 3.67 Å)", "Pt1": "9 Al (3 at 2.53 and 6 at 2.62 Å) [tricapped trigonal prism]", "Pt2": "6 Al (2 at 2.55 and 4 at 2.63 Å), 2 Pt at 2.88 Å and 2 La at 3.26 Å", "Al1": "5 Pt (1 at 2.53 and 4 at 2.63 Å), 6 Al (2 at 2.91 and 4 at 3.01 Å) and 2 La at 3.67 Å", "Al2": "4 Pt (2 at 2.55 and 2 at 2.62 Å), 6 Al (2 at 2.87 and 4 at 3.01 Å) and 2 La at 3.27 Å"}, "lowest_mixture_of_other_formulas": [{"formula": "LaPt3Al5", "space_group": "Pnma", "share_of_atoms": 0.545, "formation_energy_eV_per_atom": -1.117, "structure_is_by_analogy": true}, {"formula": "Pt2Al3", "space_group": "P-3m1", "share_of_atoms": 0.303, "formation_energy_eV_per_atom": -1.083, "structure_is_from": "the Materials Project"}, {"formula": "LaPt2Al2", "space_group": "I4/mmm", "share_of_atoms": 0.151, "formation_energy_eV_per_atom": -1.206, "structure_is_from": "Alexandria"}], "energy_above_that_mixture_meV_per_atom": 12}, "notes_on_the_results": {"notes": ["The relaxed crystal is itself among the listed phases, one built by analogy with a form of LaCu₄Al₆.", "No lower state came from starting with parallel spins."]}, "run_times": {"relaxation_and_ground_state": ["The learned potential PET-MAD, first guess at the structure, which DFT may not use (11 atoms): 17 s on 4 vCPUs (AMD EPYC).", "Our DFT code, r²SCAN single point, 5 runs (11 atoms): from 9 s (225 k-points, light settings) to 20 s (588 k-points) on 4 vCPUs (AMD EPYC), summing to 76 s.", "Our DFT code, r²SCAN relaxation (11 atoms, 225 k-points, 5 steps): 21 s on 4 vCPUs (AMD EPYC).", "Our DFT code, r²SCAN relaxation (11 atoms, 588 k-points, 4 steps): 12 s on 16 vCPUs (AMD EPYC).", "Our DFT code, r²SCAN single point with band energies (11 atoms, 360 k-points, bands at 120 k-points): 11 s on 16 vCPUs (AMD EPYC).", "Our DFT code, r²SCAN single point with density of states (11 atoms, 112 k-points, 896-point k-mesh for the density of states): 22 s on 4 vCPUs (AMD EPYC).", "Our DFT code, r²SCAN+SOC single point with density of states (11 atoms, 112 k-points, 896-point k-mesh for the density of states): 18 s on 16 vCPUs (AMD EPYC).", "Together these used 20 vCPU-minutes."]}}